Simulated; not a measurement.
{"formula": "CuZn2AlSe4", "space_group": "I-42m", "property": "large polarons", "method": {"name": "r²SCAN, by Fröhlich's model and Feynman's solution of it, from the band masses, the Born charges and the vibrations at Γ", "program": "dft", "known_error": "In our tests on six simple semiconductors and halides, the electrons' coupling lay within 20% of the value that follows from measurements in five (listed by Devreese, arXiv:cond-mat/0004497) and was half of it in CuCl (whose measured phonon we took from memory), and holes, edges of d or f bands and compounds of Pb, Bi or Po weren't tested."}, "notes": ["Spin–orbit coupling is left out. Where an edge is made of the levels of Se, other than s levels, it can change that carrier's mass severalfold, and the other values change with the mass.", "Masses are in electron masses, at the polar phonons' energy from each band edge, and α is the Fröhlich coupling. The model leaves out short-range forces, which can trap a carrier whatever its α.", "The remaining notes are on the crystal's structure and ground state.", "r²SCAN puts Cu's and Ag's filled d levels too high, so such a compound's gap is typically 0.6 to 1.1 eV too narrow, and can close."], "caution": "Some of these results are doubtful; see the notes after them.", "values": {"electron_frohlich_coupling": 0.319, "electron_polaron_binding_meV": 10, "electron_polaron_mass_m_e": 0.15, "hole_frohlich_coupling": 0.723, "hole_polaron_binding_meV": 24, "hole_polaron_mass_m_e": 0.89, "mean_longitudinal_polar_phonon_meV": 33}, "structure": {"cell": {"a": 5.631, "c": 11.186}, "sites": [["Cu", "2a", 0, 0, 0], ["Zn", "4d", 0, 0.5, 0.25], ["Al", "2b", 0, 0, 0.5], ["Se", "8i", 0.2486, 0.2486, 0.3782]], "relaxed_in": "r²SCAN", "starting_structure": "a calculated one, made by putting other elements into a structure from the Materials Project or the Crystallography Open Database and relaxing it with the learned potential PET-OMat"}, "ground_state": {"method": "r²SCAN", "program": "dft", "energy_above_hull_meV_per_atom": 0, "magnetic_order": "none"}, "notes_on_the_results": {"notes": ["ε∞ is 6.73 and ε₀ is 9.30, and 1/ε∞ − 1/ε₀, as a mean over directions, is 0.0412. The longitudinal polar modes that screen most lie between 26 and 46 meV.", "Electrons, at Γ: the conductivity mass is 0.14, and α uses ⟨√m⟩² = 0.14. Summed over the polar modes, α is 0.32, and with a mean phonon of 33 meV the length √(ħ/2mω) is 29.0 Å. The polaron is bound by 10.4 meV, and its mass is 0.15.", "Holes, at Γ: the conductivity mass is 0.77, and α uses ⟨√m⟩² = 0.71. Summed over the polar modes, α is 0.72, and with a mean phonon of 32 meV the length √(ħ/2mω) is 12.8 Å. The polaron is bound by 23.7 meV, and its mass is 0.89. With the band's anisotropy, the coupling adds to the polaron's mass, to first order, as α = 0.84 would in a round band. By direction and band, the masses run from about 0.20 to 1.1 or more, so one mass stands for them only roughly.", "Each band within 0.12 eV of an edge is calculated out to 0.4 Å⁻¹ from it, and interpolated smoothly between the calculated directions. The conductivity mass is from the carriers' mean squared speed in those bands, by Boltzmann's weights. Their kT is set to two fifths of the phonons' energy, so that a parabolic band's current would be carried at that energy.", "For the coupling and the range of masses, a band is taken as a parabola in each direction, which understates α and the polaron's mass where it flattens further out. Where it doesn't reach the phonons' energy, the parabola is fitted where it comes nearest to that, and is rough. In the coupling, a split-off band counts by its Boltzmann factor at 300 K, or is left out if it's over 0.04 eV away and flat in some direction. A polaron's mass is the conductivity mass times the factor that Feynman's whole solution gives for the ellipsoid that best fits its band.", "With so narrow a calculated gap, ε∞ and a light band's mass can be far off, and the polarons' values with them."]}, "run_times": {"this_property": ["r²SCAN DFPT Γ-point phonons, permittivity and Born charges with their ground state (8 atoms, 147 k-points, 256-point k-mesh for the field's response in a reduced basis): 3.4 min on 16 vCPUs (AMD EPYC).", "r²SCAN DFPT permittivity and Born charges with their ground state (8 atoms, 600 k-points, 600-point k-mesh for the field's response in a reduced basis): 9.9 min on 16 vCPUs (Intel Xeon).", "r²SCAN single point with band energies (8 atoms, 75 k-points, bands at 49 k-points): 24 s on 4 vCPUs (Intel Xeon).", "Together these used 3.6 vCPU-hours."]}}